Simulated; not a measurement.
{"formula": "HgCr2S4", "space_group": "Fd-3m", "property": "magnetocrystalline anisotropy and orbital moments", "method": {"name": "r²SCAN with spin–orbit coupling, by second variation with a local stand-in for r²SCAN's exchange–correlation kernel in the spins' response", "program": "dft", "known_error": "We haven't tested its orbital moments against measurements."}, "notes": ["The crystal and its order are cubic, so to second order in the coupling no direction is favoured. The fourth-order constant that is left isn't calculated.", "Orbital moments are means over a site's atoms, within atomic spheres, in second variation, and positive where parallel to the atom's spin.", "The finest k-mesh has 64 points, with 152 empty bands and a smearing of 0.05 eV.", "The remaining notes are on the crystal's structure and ground state.", "r²SCAN can choose the wrong magnetic order, or give one to a crystal that really has none."], "caution": "The crystal's structure or ground state is in some doubt; see the notes after the results.", "values": {"anisotropy_constant_MJ_per_m3": null, "spin_magnetisation_T": 0.51, "orbital_moments_μB": {"spins along a": {"Cr": -0.022}}}, "measured": ["Measured: saturation moment per atom 0.764 μB (spinel).", "Measured: saturation moment per atom 0.78 μB (spinel, in a saturating field, metamagnetic, spiral order in zero field).", "Measured: saturation moment per atom 0.8571 μB (2 K, SQUID magnetometry)."], "structure": {"origin_choice": 2, "cell": {"a": 10.295}, "sites": [["Hg", "8a", 0.125, 0.125, 0.125], ["Cr", "16d", 0.5, 0.5, 0.5], ["S", "32e", 0.2658, 0.2658, 0.2658]], "relaxed_in": "r²SCAN", "starting_structure": "a calculated one from the Materials Project"}, "ground_state": {"method": "r²SCAN", "program": "dft", "energy_above_hull_meV_per_atom": 0, "magnetic_order": "ferromagnetic"}, "notes_on_the_results": {"notes": ["Spin–orbit coupling is added to the collinear state by second variation. In r²SCAN the spin moments within atomic spheres are Cr 2.80, S −0.07 μB. Without spin–orbit coupling, and on a rough k-mesh, the gap is about 0.4 eV.", "The remaining notes are on the crystal's structure and ground state.", "The gap depends on the magnetic order: on the k-points of the final runs in r²SCAN, an order with opposed spins at +12.2 meV per Cr has a gap about 0.8 eV wider than the given order's.", "Without a U, the gap in r²SCAN of a compound with moments on an open d shell can be several times too narrow."]}, "run_times": {"this_property": ["r²SCAN single point with force-theorem magnetic anisotropy (14 atoms, 4×4×4 k-mesh, spin-polarised): 43 s on 4 vCPUs (AMD EPYC)."]}}